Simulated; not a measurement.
{"formula": "Ba3Sr3Ca", "space_group": "C2/m", "property": "Bader charges", "method": {"name": "r²SCAN, with Bader's analysis of the density", "program": "our DFT code", "known_error": "In our tests on over 100 crystals, our DFT code's and VASP's mean charges of an element differed by 0.01 e in the median, and by about 0.3 e at most, in perchlorates, where our DFT code's match a calculation with all the electrons."}, "notes": ["Sites are numbered by element in the order of the structure's list, and are given only where an element's atoms differ by 0.05 e or more.", "A Bader charge is not an oxidation state: in a salt it's usually smaller, and in an alloy it also counts how the atoms share the space.", "Our own script averages the atoms' charges, and gives any maximum of the density on a bond between two like atoms of a non-metal or metalloid to those atoms.", "Electrons between the atoms, as in an electride, count as an atom's unless the density has a maximum there."], "caution": "The crystal's structure or ground state is in some doubt; see the notes after the results.", "structure": {"cell": {"a": 10.471, "b": 12.347, "c": 13.338, "beta": 91.55}, "sites": [["Ba", "4i", 0.1625, 0, 0.4188], ["Ba", "8j", 0.1928, 0.1827, 0.7542], ["Sr", "4g", 0, 0.3238, 0], ["Sr", "4h", 0, 0.3229, 0.5], ["Sr", "4i", 0.1643, 0, 0.0812], ["Ca", "4i", 0.4776, 0, 0.2527]], "relaxed_in": "r²SCAN", "starting_structure": "a calculated one from the Alexandria database"}, "values": {"mean_charges_e": {"Ba": 0.49, "Sr": 0.02, "Ca": -1.52}, "charges_of_unlike_sites_e": {"Ba1": 0.27, "Ba2": 0.6, "Sr1": 0.12, "Sr2": -0.04, "Sr3": -0.03}, "mean_basin_volumes_Å3": {"Ba": 55.5, "Sr": 60.9, "Ca": 81.9}}, "ground_state": {"method": "r²SCAN", "program": "our DFT code", "energy_above_hull_meV_per_atom": 77, "magnetic_order": "antiferromagnetic"}, "notes_on_the_results": {"notes": ["The remaining notes are on the crystal's structure and ground state.", "The crystal lies 77 meV per atom above another structure of this formula, one from Alexandria in space group P6_3/m.", "DFT often gives a metal weak moments that the real one lacks, so this one's may not be real.", "Against the structure on which the magnetic orders were first compared, the lowest one's relaxation strains the crystal by up to 2.2% and shifts atoms by up to 0.07 Å."]}, "run_times": {"this_property": ["Our DFT code, r²SCAN single point with Bader charges (28 atoms, 50 k-points, spin-polarised): 1.9 h on 16 vCPUs (Intel Xeon)."]}}